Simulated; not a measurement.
{"formula": "Al2SiO5", "space_group": "Pnnm", "property": "point defect", "of": {"defect": "interstitial Si"}, "method": {"name": "r²SCAN supercell at one k-point, searched from several starting structures in PBEsol, corrected for its size, and set against HSE06's band edges", "program": "VASP 6.6.1, with our DFT code for the band edges and the permittivity, and pydefect 0.10.1 for the correction", "known_error": "This sort of defect wasn't checked systematically, but donors' levels deeper than 0.1 eV were 0.4 eV from measured ones on average, and anion vacancies' 0.6 eV; formation energies were 0.5 eV off for Schottky and Frenkel pairs, nearly all in halides, and a like calculation of neutral oxygen vacancies was 0.8 eV off."}, "notes": ["Charges from +4 to −4 were calculated, in a supercell of 64 atoms whose images lie 9.6 Å apart. There, at one mean-value k-point, away from Γ, VASP relaxed 31 defect structures with PBEsol, and then, with r²SCAN, the best at each charge that the defect held. A relaxation stops, often at its first step in the second functional, once it is predicted to gain under 4 meV more in the first or 8 meV in the second, and that gain is counted. One that runs out of steps may have up to 50 meV left. The size correction (after Kumagai and Oba) uses a static permittivity of 5.4 to 8.6 by axis.", "The remaining notes are on the crystal's structure and ground state.", "The gap in r²SCAN is typically 20 to 30% too narrow, by our tests."], "caution": "Some of these results are doubtful; see the notes after them.", "structure": {"cell": {"a": 7.791, "b": 7.897, "c": 5.558}, "sites": [["Al", "4e", 0, 0, 0.2418], ["Al", "4g", 0.1297, 0.3612, 0], ["Si", "4g", 0.2462, 0.7484, 0], ["O", "4g", 0.0773, 0.1371, 0], ["O", "4g", 0.1029, 0.5999, 0], ["O", "4g", 0.4247, 0.6376, 0], ["O", "8h", 0.2298, 0.8666, 0.2396]], "relaxed_in": "r²SCAN", "starting_structure": "a measured one from the Crystallography Open Database"}, "values": {"host_band_gap_eV": 6.83, "stable_charges": [4, 2, 1, 0, -1, -2, -3], "transition_levels": [{"charges": "+4/+2", "above_valence_band_eV": 1.52, "below_conduction_band_eV": 5.31}, {"charges": "+2/+1", "above_valence_band_eV": 4.66, "below_conduction_band_eV": 2.17}, {"charges": "+1/0", "above_valence_band_eV": 4.87, "below_conduction_band_eV": 1.95}, {"charges": "0/-1", "above_valence_band_eV": 5.19, "below_conduction_band_eV": 1.64}, {"charges": "-1/-2", "above_valence_band_eV": 5.7, "below_conduction_band_eV": 1.12}, {"charges": "-2/-3", "above_valence_band_eV": 6.74, "below_conduction_band_eV": 0.09}], "formation_energy_with_fermi_level_at_valence_band_top_eV": {"+4": -7.0, "+3": -4.77, "+2": -3.97, "+1": 0.69, "0": 5.56, "-1": 10.75, "-2": 16.45, "-3": 23.19}, "formation_energy_with_fermi_level_in_mid_gap_eV": 2.86, "growth_for_these_energies": {"favours_the_defect": "most", "chemical_potentials_from_elements_at_0_K_eV": {"Si": 0.0}, "in_equilibrium_with": ["elemental Si"]}, "opposite_growth": {"chemical_potentials_from_elements_at_0_K_eV": {"Si": -6.9}, "in_equilibrium_with": ["O₂ gas at 1000 K and 1 bar", "solid Al₂O₃ from the Materials Project"], "adds_to_formation_energy_eV": 6.9}, "unpaired_electrons": {"+4": 0, "+2": 0, "+1": 1, "0": 0, "-1": 1, "-2": 2, "-3": 1}, "capture_of_a_carrier": {"charge_before": 1, "captures": "hole", "zero_phonon_line_eV": 4.66, "relaxation_energy_eV": 1.79, "mean_phonon_energy_meV": 55, "huang_rhys_factor": 32.6, "classical_barrier_to_nonradiative_capture_eV": 1.15, "emission_peak_if_radiative_eV": 2.87, "emission_width_at_300_K_eV": 0.83}}, "ground_state": {"method": "r²SCAN", "program": "our DFT code", "energy_above_hull_meV_per_atom": 0, "magnetic_order": "none"}, "notes_on_the_results": {"notes": ["Aligned by the mean electrostatic potential, HSE06's valence-band top lies 0.91 eV below r²SCAN's, and its conduction-band bottom 0.24 eV above r²SCAN's, whose gap is 5.68 eV with the supercell's settings. Unless it is said below, a deep level stays put while those edges move, so its depth changes by that edge's shift.", "The level (+4/+2) takes more than one electron at once (negative U), and there the charge +3 lies 0.72 eV higher.", "At a charge of +2, it has 3 O at 1.79 to 1.94 Å. At a charge of +1, with one unpaired electron and 58% of the atoms' spin on one Si, it has 2 O at 1.92 Å. At a charge of +4, it has 5 O at 1.64 to 1.80 Å, and one Si atom has moved 0.9 Å away from it. At a charge of 0, it has 2 O at 1.96 Å, and one O atom has moved 0.8 Å away from it. At a charge of −1, with one unpaired electron and 57% of the atoms' spin on one Si, it has 2 Si at 2.65 to 2.73 Å, 10 O at 2.87 to 3.09 Å and 4 Al at 3.14 Å.", "At a charge of +1 the defect can capture a hole from the valence-band top, which frees 4.66 eV. The atoms then move, by 3.8 amu^½ Å in mass-weighted distance, and give 1.79 eV to phonons, so the emission peaks at 2.87 eV. Of that relaxation, 0.48 eV is the correction for the cell's size, mostly for the ions' polarisation beyond it. The motion and its forces are only those within the cell. By the forces that set off that motion, the phonons' mean energy is 55 meV, and so the Huang–Rhys factor is 33. That makes the band 0.74 eV wide at half its height in the cold, and 0.83 eV at 300 K. The two states' parabolas cross 1.2 eV up, which is the classical barrier to capture without light. Any error in HSE06's gap passes into these energies. Stiff modes rule the phonons' mean energy, so the Huang–Rhys factor is a lower bound. The hole is taken from its band's edge, though by this method it first traps itself in this crystal, by 1.17 eV, which would lower the zero-phonon line by as much. In our tests in GaN, this method's emission peaks were 0.15 to 0.9 eV too low.", "That near the conduction-band bottom, and at so high a charge, (−2/−3) may not lie in the gap at all, given the error of the correction for the cell's size.", "With the Fermi level at the valence-band top, the formation energy is 31.11 eV at a charge of −4. By these runs that charge is never stable, and in a larger cell the defect may not keep it.", "O₂ is taken as no richer than at 1000 K and 1 bar, and all else is at 0 K. With the Fermi level less than 1.99 eV above the valence-band top its energy is below zero, so it would form until it had pushed the Fermi level back.", "The size correction reaches 5.4 eV, so the energy at a charge of +4, +3 and +2 is less sure. The level (−2/−3) lies inside r²SCAN's own conduction band, and would leave the gap if it moved with that edge to HSE06's. The charge +1 is stable by only 0.11 eV, which is within this method's error, so it may not be stable at all. Its structure at a charge of −2 and −3 isn't described here, and may differ by bonds that are broken or made. Each charge's spin was chosen at a k-point that splits degenerate levels, and in PBEsol unless another came close there, so a higher one may be the true one. Only its likeliest places were calculated, so a lower one may have been missed. Only the nearest neighbours are listed, so longer bonds may be left out. HSE06 often makes so wide a gap too narrow, by a few tenths of an eV or, in the widest, by over 2 eV, so levels may lie further from one edge or both than is given, and one just inside the true gap may be missed. The edges' error also passes into the formation energies of charged states, and of those with a shallow or localised carrier.", "Another form of this crystal is 2 meV per atom lower, so this one may be unstable to a distortion that this supercell can't hold."]}, "run_times": {"this_property": ["Our DFT code, r²SCAN single point (32 atoms, 24 k-points): 11 s on 4 vCPUs (AMD EPYC).", "Our DFT code, HSE06 single point (32 atoms, 16 k-points): 43 s on 16 vCPUs (AMD EPYC).", "Our DFT code, r²SCAN single point with band energies (32 atoms, 54 k-points, bands at 4 k-points): 16 s on 4 vCPUs (AMD EPYC).", "Our DFT code, r²SCAN DFPT Γ-point phonons, permittivity and Born charges with their ground state (32 atoms, 24 k-points, further k-points of its own for the field's response): 50 s on 16 vCPUs (AMD EPYC).", "pydefect, finite-size charge corrections, 36 runs: 2 to 3 s each on 4 vCPUs (AMD EPYC), summing to 89 s.", "Its runs, timed or not, include those on the perfect crystal, and any on an element, but not those behind its hull of competing phases."]}}